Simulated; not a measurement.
{"formula": "La5Si3O13", "space_group": "P6_3/m", "property": "pair of antisites", "of": {"defect": "La and Si on each other's sites", "charge": 0}, "method": {"name": "r²SCAN supercell, relaxed in a fixed cell", "program": "dft", "known_error": "It wasn't checked against measurement; in our tests larger cells changed it by up to 0.52 eV, and may change it by more where the two atoms aren't neighbours or leave their sites."}, "notes": ["Only the neutral defect was calculated, though in a crystal with a gap a charged one may cost less.", "An element's sites are numbered in the order in which the structure lists them.", "The remaining notes are on the crystal's structure and ground state.", "r²SCAN can choose the wrong magnetic order, or give one to a crystal that really has none."], "caution": "The crystal's structure or ground state is in some doubt; see the notes after the results.", "structure": {"cell": {"a": 9.787, "c": 7.215}, "sites": [["La", "4f", "1/3", "2/3", 0.0085], ["La", "6h", 0.0118, 0.2435, 0.25], ["Si", "6h", 0.4, 0.3676, 0.25], ["O", "2a", 0, 0, 0.25], ["O", "6h", 0.1585, 0.6822, 0.25], ["O", "6h", 0.5298, 0.122, 0.25], ["O", "12i", 0.093, 0.344, 0.5693]], "relaxed_in": "r²SCAN", "starting_structure": "a calculated one from the Materials Project"}, "values": {"energy_to_exchange_two_nearby_atoms_eV": null}, "ground_state": {"method": "r²SCAN", "program": "dft", "energy_above_hull_meV_per_atom": 49, "magnetic_order": "antiferromagnetic"}, "notes_on_the_results": {"notes": ["Its energy isn't settled. Of the 68 atoms over 5.0 Å away, it moves 1 by more than the 0.5 Å that is allowed. The largest such move is O's 0.61 Å, so the supercell may be too small for it, or the crystal unstable. The crystal itself has a lower form, into which the defect lets it relax. With both atoms back on their own sites, the supercell of 126 atoms relaxes to 6 meV per atom under the crystal, or 0.74 eV in all. There O has moved furthest, by 0.93 Å, and to within 0.1 Å the space group is P1. In a supercell of 126 atoms that repeats every 12.2 Å, the calculation gave 0.62 eV for the exchange of La2–Si (3.22 Å). The swap is set against the supercell relaxed without it, which lies 0.74 eV under the undistorted crystal. The cell's net moment changed by 2.00 μB. A lone swap's energy in this crystal may be very different, so nothing here counts as a value. A learned potential (PET-OMat) gave DFT its first guess.", "The remaining notes are on the crystal's structure and ground state.", "In r²SCAN, a gap as narrow as this crystal's is often half the real one, or less."]}, "run_times": {"this_property": ["The learned potential PET-OMat, relaxations of a supercell with an antisite pair (126 atoms, 4 defect positions): 6.2 min on 16 vCPUs (AMD EPYC).", "r²SCAN relaxation in a fixed cell, 9 runs (126 atoms, 2×2×2 k-mesh, spin-polarised): from 2.4 min (2 steps) to 28 min (18 steps) on 16 vCPUs (AMD EPYC), summing to 2.4 h.", "r²SCAN single point, 4 runs (126 atoms, spin-polarised): from 3.2 min (2×2×2 k-mesh) to 13 min (3×3×3 k-mesh) on 16 vCPUs (AMD EPYC), summing to 27 min.", "r²SCAN single point, 2 runs (42 atoms, spin-polarised): 54 s (24 k-points) and 1.9 min (81 k-points) on 4 vCPUs.", "Together these used 47 vCPU-hours.", "Its runs, timed or not, include those on the perfect crystal."]}}